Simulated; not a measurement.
{"formula": "V2Pd5Au", "space_group": "Pbam", "property": "electric field gradients and quadrupole couplings", "method": {"name": "r²SCAN", "program": "our DFT code", "known_error": "These runs use our DFT code's usual PAW data, as the ground state did."}, "notes": ["The gradients are for atoms at rest. Vzz is the tensor's principal value of largest size. A coupling is the size of eQVzz/h, for the isotope's tabulated quadrupole moment Q (Stone, IAEA, INDC(NDS)-0833, 2021). A site's number counts its element's sites in the structure's order.", "Spin–orbit coupling is left out, which can move the gradients at and beside Au. In our tests it moved some heavy elements' by next to nothing, and Bi's in Bi₂Se₃ by over half.", "The gradients are those of the magnetic state, whose order, uneven filling of the orbitals or slight distortion can give a site a gradient or an asymmetry that the structure's symmetry forbids. Where it makes a site's atoms differ, the largest is given. An NQR line leaves out the hyperfine field of that order, which would split it.", "The remaining notes are on the crystal's structure and ground state.", "r²SCAN can give a metal moments that are too large, or that the real one lacks, and can choose the wrong order."], "caution": "Some of these results are doubtful; see the notes after them.", "values": {"sites": {"V": {"Vzz_1e21_V_per_m2": 1.48, "asymmetry": 0.33, "isotope": "51V", "quadrupole_coupling_size_MHz": 1.86, "highest_NQR_line_MHz": 0.395}, "Pd1": {"Vzz_1e21_V_per_m2": -6.46, "asymmetry": 0.1, "isotope": "105Pd", "quadrupole_coupling_size_MHz": 103, "highest_NQR_line_MHz": 30.9}, "Pd2": {"Vzz_1e21_V_per_m2": -6.44, "asymmetry": 0.09, "isotope": "105Pd", "quadrupole_coupling_size_MHz": 103, "highest_NQR_line_MHz": 30.8}, "Pd3": {"Vzz_1e21_V_per_m2": -6.21, "asymmetry": 0.0, "isotope": "105Pd", "quadrupole_coupling_size_MHz": 99.1, "highest_NQR_line_MHz": 29.7}, "Au": {"Vzz_1e21_V_per_m2": -11.7, "asymmetry": 0.01, "Vzz_axis": "at 43° to its shortest bond (to Pd)", "isotope": "197Au", "quadrupole_coupling_size_MHz": 155, "highest_NQR_line_MHz": 77.6}}}, "structure": {"cell": {"a": 5.516, "b": 11.043, "c": 3.949}, "sites": [["V", "4g", 0.231, 0.1287, 0], ["Pd", "2b", 0, 0, 0.5], ["Pd", "4g", 0.2408, 0.3739, 0], ["Pd", "4h", 0.0089, 0.7513, 0.5], ["Au", "2d", 0, 0.5, 0.5]], "relaxed_in": "r²SCAN", "starting_structure": "a calculated one from the Alexandria database"}, "ground_state": {"method": "r²SCAN", "program": "our DFT code", "energy_above_hull_meV_per_atom": 2, "magnetic_order": "antiferromagnetic"}, "notes_on_the_results": {"notes": ["Among the atoms of Au, Vzz lies along 2 different directions.", "By Löwdin's projections in our DFT code, Au's d orbitals hold 9.65 electrons, and dxy + dx²−y² − (dxz + dyz)/2 − dz² is −0.02, with z along the axis of Vzz. These counts move charge from anions to cations, so they compare only between sites with like neighbours, and to about 0.03 electron. A positive imbalance makes Vzz more positive, but uneven p orbitals, which aren't counted, often outweigh it.", "The gradient at Pd1, Pd2 and Pd3 is what is left of large parts that cancel. In our repeats of gradients over 0.3 × 10²¹ V/m² that passed our other checks, our DFT code's and VASP's sizes differed by over a quarter at 3 of 36 sites of Pd.", "The gradient at Au is less sure than the known error says. Those of linear gold(I) were 11 to 38% too small, and those of square-planar gold(III) up to 1.9 mm/s off, most of all where the measured one is near zero.", "At V, Pd1, Pd2 and Pd3, a coarser mesh of k-points may change the gradient by up to a quarter, or by 0.04 × 10²¹ V/m² where it is small."]}, "run_times": {"this_property": ["Our DFT code, r²SCAN single point with electric field gradients (32 atoms, 210 k-points, spin-polarised): 3.1 min on 16 vCPUs (Intel Xeon).", "Our DFT code, r²SCAN single point with electric field gradients on a coarser k-mesh as a check (32 atoms, 108 k-points, spin-polarised): 4.2 min on 16 vCPUs (Intel Xeon).", "Our DFT code, r²SCAN single point (32 atoms, 200 k-points, spin-polarised): 3.4 min on 16 vCPUs (Intel Xeon).", "Together these used 2.9 vCPU-hours."]}}